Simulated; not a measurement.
{"formula": "SrAl2H2", "space_group": "P-3m1", "property": "surface energy and work function", "of": {"face": "(0 0 0 1)", "termination": "half a plane of Sr, with H at 0.49 Å beneath it as cut"}, "method": {"name": "r²SCAN on a slab", "program": "dft", "known_error": "In our r²SCAN tests, work functions were 0.2 eV too low on average and up to 0.7 (37 faces of 16 crystals), and five elements' mean surface energies within 21% of measurement; compounds' are untested."}, "notes": ["The surface stress is rough: in our test on one face of a metal, it went from 0.8 to 1.9 N/m with the mesh and the thickness.", "The cut leaves half of one plane on each side, and a face that ends in a whole plane can have very different values.", "The cut breaks 17.0 Sr–Al (3.41 Å) and 17.0 Sr–H (2.66 Å) bonds per nm², for the two new faces together.", "The slab is bare and stoichiometric. A learned potential (PET-OMat) chose its cut and starting positions, from which r²SCAN relaxed it. A reconstruction may have been missed, and no other thickness was tried."], "values": {"surface_energy_J_per_m2": 0.75, "work_function_eV": 1.34, "tensile_surface_stress_averaged_over_directions_N_per_m": -0.5, "outer_atoms_move_out_from_slab_middle_A": {"Sr": -0.51}}, "structure": {"cell": {"a": 4.52, "c": 4.77}, "sites": [["Sr", "1a", 0, 0, 0], ["Al", "2d", "1/3", "2/3", 0.4592], ["H", "2d", "1/3", "2/3", 0.1031]], "relaxed_in": "r²SCAN", "starting_structure": "a measured one, of the deuterated compound, from the Crystallography Open Database", "slab": {"atoms": 30, "thickness_A": 14.3, "surface_cell": {"a": 4.52, "b": 7.83, "gamma": 90.0}}}, "ground_state": {"method": "r²SCAN", "program": "dft", "energy_above_hull_meV_per_atom": 29, "magnetic_order": "none"}, "run_times": {"this_property": ["The learned potential PET-OMat, first guess at the structure, which DFT may not use (5 atoms): 9 s on 4 vCPUs (AMD EPYC).", "The learned potential PET-OMat, screening and relaxations of candidate slabs, 3 runs (at most 112 atoms): from 36 s (1 face) to 3.0 min (14 faces) on 16 vCPUs (AMD EPYC), summing to 4.5 min.", "r²SCAN relaxation in a fixed cell, 4 runs (cell with vacuum): from 18 s (30 atoms, 40 k-points, 5 steps) to 26 s (25 atoms, 64 k-points, 6 steps) on 16 vCPUs (AMD EPYC), summing to 82 s.", "r²SCAN single point, 5 runs: from 13 s (10 atoms, 1,176 k-points) to 27 s (25 atoms, 144 k-points, cell with vacuum) on 16 vCPUs (AMD EPYC), summing to 1.8 min.", "r²SCAN single point, 2 runs (5 atoms, 3,168 k-points): 48 s each on 4 vCPUs (Intel Xeon).", "Together these used 2.2 vCPU-hours.", "These runs were for 4 cuts of its faces together."]}}